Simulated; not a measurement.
{"formula": "AgCu2NbSe4", "space_group": "P-42m", "property": "point defect", "of": {"defect": "Ti on Nb's site"}, "method": {"name": "r²SCAN+rVV10 supercell at one k-point, searched from several starting structures in PBEsol, corrected for its size, and set against HSE06's band edges", "program": "VASP 6.6.1, with our DFT code for the band edges and the permittivity, and pydefect 0.10.1 for the correction", "known_error": "Twenty-four acceptors' levels were 0.26 eV from measured ones on average, and mostly too deep; formation energies were 0.5 eV off for Schottky and Frenkel pairs, nearly all in halides, and a like calculation of neutral oxygen vacancies was 0.8 eV off."}, "notes": ["Charges from +1 to −1 were calculated, in a supercell of 48 atoms whose images lie 10.0 Å apart. There, at one mean-value k-point, away from Γ, VASP relaxed nine defect structures with PBEsol, and then, with r²SCAN+rVV10, the best at each charge that the defect held. A relaxation stops, often at its first step in the second functional, once it is predicted to gain under 4 meV more in the first or 8 meV in the second, and that gain is counted. One that runs out of steps may have up to 50 meV left. The size correction (after Kumagai and Oba) uses a static permittivity of 6.4 to 7.2 by axis.", "Where Ti has a partly filled d or f shell, its levels are less sure, since r²SCAN misplaces such a shell.", "The remaining notes are on the crystal's structure and ground state.", "r²SCAN+rVV10 puts Cu's and Ag's filled d levels too high, so such a compound's gap is typically 0.6 to 1.1 eV too narrow, and can close."], "caution": "Some of these results are doubtful; see the notes after them.", "structure": {"cell": {"a": 5.649, "c": 6.034}, "sites": [["Ag", "1a", 0, 0, 0], ["Cu", "2f", 0.5, 0, 0.5], ["Nb", "1c", 0, 0, 0.5], ["Se", "4n", 0.2566, 0.2566, 0.274]], "relaxed_in": "r²SCAN+rVV10", "starting_structure": "a calculated one, made by putting other elements into a structure from the Materials Project or the Crystallography Open Database and relaxing it with the learned potential PET-OMat"}, "values": {"host_band_gap_eV": 2.02, "stable_charges": [0, -1], "transition_levels": [{"charges": "0/-1", "above_valence_band_eV": 0.23, "below_conduction_band_eV": 1.79, "kind": "probably a shallow acceptor"}], "formation_energy_with_fermi_level_at_valence_band_top_eV": {"0": 0.92, "-1": 1.15}, "formation_energy_with_fermi_level_in_mid_gap_eV": 0.14, "growth_for_these_energies": {"favours_the_defect": "most", "chemical_potentials_from_elements_at_0_K_eV": {"Ti": -3.71, "Nb": -2.9}, "in_equilibrium_with": ["solid Ag₂Se from the Materials Project", "solid NbSe₃ from the Materials Project", "solid Cu₃NbSe₄ from the Materials Project", "solid TiSe₂ from the Materials Project"]}, "unpaired_electrons": {"0": 1, "-1": 0}}, "ground_state": {"method": "r²SCAN+rVV10", "program": "our DFT code", "energy_above_hull_meV_per_atom": 0, "magnetic_order": "none"}, "notes_on_the_results": {"notes": ["Aligned by the mean electrostatic potential, HSE06's valence-band top lies 0.42 eV below r²SCAN+rVV10's, and its conduction-band bottom 0.21 eV above r²SCAN+rVV10's, whose gap is 1.40 eV with the supercell's settings. Unless it is said below, a deep level stays put while those edges move, so its depth changes by that edge's shift.", "At a charge of 0 the hole has a wide orbital made of the band's own states, so that hole's energy is counted from the valence-band top, and moves with it from r²SCAN to HSE06.", "At a charge of −1, it has 4 Se at 2.45 Å and 4 Cu at 2.81 Å, where Nb had 4 Se at 2.46 Å and 4 Cu at 2.82 Å. At a charge of 0, with one unpaired electron, it has 4 Se at 2.44 Å and 4 Cu at 2.81 Å, where Nb had 4 Se at 2.46 Å and 4 Cu at 2.82 Å.", "The following capture's numbers are only for information, and aren't settled, since a carrier has a wide orbital, which so small a cell confines. At a charge of 0 the defect can capture an electron from the conduction-band bottom, which frees 1.79 eV. The atoms then move, by 0.5 amu^½ Å in mass-weighted distance, and give 0.02 eV to phonons, so the emission peaks at 1.77 eV. They relax too little within the cell for the phonons' energy to be told from noise, but by a classical estimate the band is 0.08 eV wide at half its height at 300 K. The two states' parabolas cross 39.0 eV up, which is the classical barrier to capture without light. Any error in HSE06's gap passes into these energies.", "With the Fermi level at the valence-band top, the formation energy is 1.10 eV at a charge of +1. By these runs that charge is never stable, and in a larger cell the defect may not keep it.", "With the Fermi level less than 0.87 eV below the conduction-band bottom its energy is below zero, so it would form until it had pushed the Fermi level back.", "The level (0/−1) is probably shallow, since nearly all of its depth is the correction for the cell's size. Only the nearest neighbours are listed, so longer bonds may be left out."]}, "run_times": {"this_property": ["Our DFT code, r²SCAN single point, 2 runs (8 atoms): 7 s (48 k-points) and 19 s (192 k-points) on 4 vCPUs (AMD EPYC).", "Our DFT code, r²SCAN single point with band energies, 2 runs (8 atoms, 48 k-points): 14 s (bands at 20 k-points) and 38 s (bands at 41 k-points) on 4 vCPUs.", "Our DFT code, HSE06 single point with band energies (8 atoms, 5×5×5 k-mesh, bands at 7 k-points): 2.3 min on 16 vCPUs (Intel Xeon).", "Our DFT code, r²SCAN single point with band energies (8 atoms, 5×5×5 k-mesh, bands at 4 k-points): 8 s on 4 vCPUs (AMD EPYC).", "Our DFT code, r²SCAN DFPT Γ-point phonons, permittivity and Born charges with their ground state (8 atoms, 5×5×5 k-mesh, further k-points of its own for the field's response): 36 s on 16 vCPUs (Intel Xeon).", "pydefect, finite-size charge corrections, 13 runs: 2 to 3 s each on 4 vCPUs (AMD EPYC), summing to 28 s.", "Its runs, timed or not, include those on the perfect crystal, and any on an element, but not those behind its hull of competing phases."]}}